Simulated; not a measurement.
{"formula": "ZnS2", "space_group": "Pa-3", "property": "Bader charges", "method": {"name": "r²SCAN, with Bader's analysis of the density", "program": "our DFT code", "known_error": "In our tests on over 100 crystals, our DFT code's and VASP's mean charges of an element differed by 0.01 e in the median, and by about 0.3 e at most, in perchlorates, where our DFT code's match a calculation with all the electrons."}, "notes": ["A Bader charge is not an oxidation state: in a salt it's usually smaller, and in an alloy it also counts how the atoms share the space.", "Our own script averages the atoms' charges, and gives any maximum of the density on a bond between two like atoms of a non-metal or metalloid to those atoms.", "The remaining notes are on the crystal's structure and ground state.", "The gap in r²SCAN is typically 20 to 30% too narrow, by our tests."], "values": {"mean_charges_e": {"Zn": 1.02, "S": -0.51}, "mean_basin_volumes_Å3": {"Zn": 11.1, "S": 20.8}}, "structure": {"cell": {"a": 5.949}, "sites": [["Zn", "4a", 0, 0, 0], ["S", "8c", 0.3994, 0.3994, 0.3994]], "relaxed_in": "r²SCAN", "starting_structure": "a calculated one from the Materials Project"}, "ground_state": {"method": "r²SCAN", "program": "our DFT code", "energy_above_hull_meV_per_atom": 145, "magnetic_order": "none"}, "run_times": {"this_property": ["Our DFT code, r²SCAN single point with Bader charges (12 atoms, 250 k-points): 14 s on 4 vCPUs (AMD EPYC)."]}}